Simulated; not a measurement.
{"formula": "LiOsO3", "space_group": "R3c", "property": "refractive index and optical absorption", "method": {"name": "r²SCAN by independent particles, moved to HSE06's gap, without excitons, local fields, phonons or spin–orbit coupling", "program": "dft", "known_error": "We have no test on magnets, and in our tests on 54 other crystals with direct gaps over 1.2 eV, it missed the refractive index measured below the gap by 3% on average."}, "notes": ["Spin–orbit coupling, which is left out, may change the gap and this spectrum.", "The onsets share the error of HSE06's gap. In our one test on a magnet of a 4d or 5d metal HSE06's gap was about 2 eV wider than the measured one, and in 44 magnetic insulators of 3d metals it missed by 0.7 eV on average.", "Coordinates of k are in the reciprocal axes of the conventional cell.", "The remaining notes are on the crystal's structure and ground state.", "With spin–orbit coupling a gap in r²SCAN is usually too narrow, so it needn't be nearer the real one than the gap without.", "The magnetic orders were compared without spin–orbit coupling, which is strong on Os, and can change which is lowest.", "r²SCAN can choose the wrong magnetic order, or give one to a crystal that really has none."], "caution": "Some of these results are doubtful; see the notes after them.", "values": {"refractive_index_at_long_wavelengths": 3.4, "electronic_permittivity": 11.6, "refractive_index_at_589_nm": 5.99, "refractive_index_at_589_nm_by_polarisation": {"across c": 5.67, "along c": 6.57}, "birefringence_at_long_wavelengths": 0.215, "birefringence_at_589_nm": 0.899, "abbe_number": null, "onset_of_direct_absorption_at_1_per_μm_eV": 2.0, "onset_above_band_gap_eV": 0.33, "onset_of_direct_absorption_at_10_per_μm_eV": 2.01, "direct_absorption_at_589_nm_per_μm": 36, "efficiency_of_an_ideal_solar_cell_0.5_μm_thick_by_direct_absorption_percent": 18.2}, "structure": {"cell": {"a": 5.043, "c": 13.32}, "sites": [["Li", "6a", 0, 0, 0], ["Os", "6a", 0, 0, 0.2147], ["O", "18b", 0.0393, 0.3379, 0.2949]], "relaxed_in": "r²SCAN", "starting_structure": "a calculated one from the Materials Project"}, "ground_state": {"method": "r²SCAN", "program": "dft", "energy_above_hull_meV_per_atom": 0, "magnetic_order": "antiferromagnetic"}, "notes_on_the_results": {"notes": ["Every transition is moved up by 1.12 eV, which makes the least direct gap 2.00 eV, as in HSE06. The band gap in HSE06 is 1.67 eV, and without phonons nothing is absorbed between the two.", "The transition across r²SCAN's least direct gap, at a point near k = (0.15, 0.18, 0.61), is weak: its Kane energy 2|p|²/m is 0.41 eV, as a mean over polarisations (0.39 across c and 0.44 along c). No transition at that point up to 3.0 eV higher has a mean Kane energy of 1 eV. But absorption is strong just above that gap, so the transition across the least direct gap doesn't describe the edge.", "Up to 9 eV, the mean ε₂, smoothed, has peaks of 27 at 2.4 eV, 10 at 5.1 eV and 4.0 at 7.5 eV.", "Light of 589 nm lies above the direct gap, so the index there is the real part of a complex one, which we haven't tested and which can change fast with the wavelength. The mean index doesn't rise from 656 nm to 486, where it is 4.82 and 4.27, so it has no Abbe number.", "Sunlight (AM1.5G) offers 23.5 mA/cm² above the band gap of 1.67 eV, of which a film 500 nm thick on a mirror, with no reflection at its front, absorbs 14.6 by direct transitions. With only the radiative loss of a perfect absorber with that gap, a film's efficiency would be 18.2%. With so indirect a gap a real film also absorbs with a phonon's help, as silicon does, and could be far more efficient. That is as uncertain as the absorption near the edge.", "The shift exceeds the gap that it corrects, so the strength of the absorption near the edge is uncertain. Where that absorption is strong, the index is uncertain too, even at long wavelengths. In a magnet one shift for all transitions is crude, and those within an ion's own shell, which colour many such crystals, are missing. If p, d or f levels of Os form a band edge, spin–orbit coupling mixes them, which can brighten a weak or forbidden transition, though not one that parity forbids.", "HSE06 can hold up moments and open a false gap in a compound of a 4d or 5d metal that is really a metal, as many ruthenates and molybdates are.", "The remaining notes are on the crystal's structure and ground state.", "Without a U, the gap in r²SCAN of a compound with moments on an open d shell can be several times too narrow."]}, "run_times": {"this_property": ["HSE06 single point with band energies (10 atoms, 4×4×4 k-mesh, bands at 8 k-points, spin-polarised): 26 s on 16 vCPUs (AMD EPYC).", "r²SCAN single point with independent-particle optics, 2 runs (10 atoms, 432 k-points, spin-polarised): 52 s (1 k-point for the optics, 23 empty bands) and 8.9 min (35 empty bands) on 4 vCPUs (AMD EPYC).", "Together these used 46 vCPU-minutes."]}}